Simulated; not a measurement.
{"formula": "CaPdSn4", "space_group": "Cmmm", "property": "plasma frequency and Fermi velocity", "method": {"name": "r²SCAN", "program": "The DFT code and BoltzTraP2 26.3.1", "known_error": "In our tests on 28 metals, its plasma frequencies missed the measured ones by 13% in the median and were mostly too high, most of all in the magnets Fe and FeSn, at 1.7 and 2.6 times the measured."}, "notes": ["BoltzTraP2 interpolated the bands from 872 irreducible k-points. The sums over the Fermi surface are at 300 K, without spin–orbit coupling. The plasma frequency is Drude's, unscreened. All electrons are taken to have one mean free path λ, which isn't calculated. Correlations that make electrons heavier are left out.", "The remaining notes are on the crystal's structure and ground state.", "r²SCAN puts grey tin, the reference for Sn, about 0.1 eV per atom too far below white tin, the metal (against the real difference in Mehl et al., arXiv:2010.07168). So a metal's formation energy can be about 0.1 eV too high for each Sn atom, as our fit to measured intermetallics also finds, with a wide scatter. That changes its energy above the hull only where elemental Sn is a competing phase."], "values": {"plasma_frequency_eV": 4.88, "rms_fermi_velocity_1e5_m_per_s": 7.79, "resistivity_times_mean_free_path_1e-16_ohm_m2": 17.2, "lowest_plasma_frequency_eV": 2.87, "highest_plasma_frequency_eV": 5.79, "resistivity_times_mean_free_path_along_best_axis_1e-16_ohm_m2": 13.1, "resistivity_times_mean_free_path_along_worst_axis_1e-16_ohm_m2": 41.6}, "structure": {"cell": {"a": 4.49, "b": 30.028, "c": 4.57}, "sites": [["Ca", "4i", 0, 0.307, 0], ["Pd", "4j", 0, 0.0541, 0.5], ["Sn", "2a", 0, 0, 0], ["Sn", "2c", 0.5, 0, 0.5], ["Sn", "4i", 0, 0.1089, 0], ["Sn", "4j", 0, 0.2189, 0.5], ["Sn", "4j", 0, 0.39, 0.5]], "relaxed_in": "r²SCAN", "starting_structure": "a calculated one from the Alexandria database"}, "ground_state": {"method": "r²SCAN", "program": "dft", "energy_above_hull_meV_per_atom": 98, "magnetic_order": "none"}, "notes_on_the_results": {"notes": ["The plasma frequency is 5.79 eV along a, 5.47 along c and 2.87 along b, with a root mean square of 4.88. On their own k-mesh, these sums have 0.39 states per eV and atom at the Fermi level.", "The resistivity times λ is 13.1 × 10⁻¹⁶ Ω m² along a, 13.6 along c and 41.6 along b, with a harmonic mean of 17.2."]}, "run_times": {"this_property": ["r²SCAN single point with band energies, 7 runs (12 atoms, 243 k-points): from 23 s (bands at 144 k-points) to 87 s (bands at 320 k-points) on 16 vCPUs (Intel Xeon), summing to 5.0 min.", "BoltzTraP2, band interpolation and Boltzmann transport, 4 runs (12 atoms, 7 bands): from 6 s (79 irreducible k-points) to 11 s (872 irreducible k-points) on 4 vCPUs (AMD EPYC), summing to 33 s.", "Together these used 82 vCPU-minutes."]}}